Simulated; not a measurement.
{"material": "amorphous Si₃N₄", "defect": "Se in place of Si", "method": "These results are calculated by density functional theory, in the hybrid HSE06 unless a key names another functional. The film is modelled by 6 periodic cells, with no surface, which were chosen from 32 for a low energy, a wide gap and few dangling bonds. First learned NEP potentials quenched them from the melt at about 20 K/ps and a chosen density, with springs against gas molecules, and the learned PET-MAD-S 1.6 annealed those. r²SCAN then aged each by keeping whichever of over 100 local disturbances lowered it, and r²SCAN+rVV10 relaxed it to zero stress. Plain r²SCAN then relaxed its atoms once more. Each site is a random Si atom of a cell. The film only relaxes about the defect, and isn't melted or annealed with it, so an impurity that was there during growth may be bonded otherwise. Our plane-wave PAW DFT code relaxed each charge at fixed volume and spin, first in r²SCAN (500 eV) from distorted starts and from the neighbouring charges' structures, and then in HSE06 (450 eV) from the best of those, at Γ. Spin–orbit coupling and zero-point motion are left out. Charged cells have Kumagai and Oba's correction, and vertical levels that of Gake et al., both in our own code, with the film's dielectric constants from perturbation theory in r²SCAN, at Γ in one to three of its cells.", "known_error": "In our tests, mostly on vacancies, H and main-group guests in oxides and nitrides, a site's thermodynamic level in HSE06 moved by 0.05 eV in VASP at the same structures (root mean square), by 0.2 in a cell four times as large, and by 0.2 with 60% more starts, which moved a mean of six sites by 0.1. Most hardly moved, and a few by 1 eV or more. Those starts moved HSE06's vertical levels by 0.4 eV, and formation energies in both HSE06 and r²SCAN by 0.2, apart from two sites in Si₃N₄. Where we compared them, HSE06's gaps of such cells lay from about 1.5 eV under measured ones (SiO₂ and AlN) to about 1 over (Nb₂O₅), so whether a level near an edge is in a real film's gap isn't settled.", "check_against_measurements": "We found no measured level of an identified defect in an amorphous nitride. In HSE06, eleven vertical levels in amorphous oxides were 0.9 eV from measured absorption, photoemission and detrapping energies (root mean square), which misses our bar of 0.6, though an absorption also has the attraction that these leave out. The error in a change was 1.2 eV, against 2.1 for predicting none. HSE06's thermodynamic levels in two silicate glasses failed against redox potentials in melts: under 80% of pairs were in order, and changes were worse than predicting none. A melt compensates each charge and these cells don't, and the errors follow the defect's charge, by about 1 eV for each unit.", "definitions": "A level is the Fermi level at which two relaxed charges are equal in energy, whatever barrier lies between them. A vertical level keeps the atoms of its first charge, and has no attraction between electron and hole. Each method's edges are its own highest filled and lowest empty levels of the same cell with nothing added. They can be tail states, and they and the film's own traps can lie on the miscoordinated atoms that a fast quench leaves. U is the level at which a charge gains an electron less that at which it loses one. It is given only at sites where every carrier is on or beside the defect, and the spin on the Se changes in both steps with no bond between anions made or broken, so its mean needn't be the difference of the mean levels. A carrier counts as spread if under about half of it lies in a sphere of 15 atoms' volume. So small a cell can't hold a shallow, hydrogen-like state. A state with no unpaired electron is spin-restricted. Each method has its own state of each charge, which is the lowest that it found, except that one with a spread carrier has to be 0.7 eV lower to count, and one with a carrier trapped elsewhere 0.5 eV. Charges that weren't tried can be lower, as the film itself can trap further carriers. A bond is any contact within 0.45 Å of the covalent radii's sum that no third atom bridges at over 80°. Formation energies have the Fermi level at the method's own valence edge, and exchange atoms with trigonal Se and Si. They leave out what the glass itself gained, where undoing the defect shows a gain. If the Se held all the change, its formal valence would be the charge plus 4. An atom's spin or share is that in its Voronoi cell.", "charges_tried": ["+2", "+1", "0", "−1"], "site": "3 of 6", "place_angstrom": [5.66, 2.2, 0.15], "bonds_of_the_Si_that_was_there_in_r2scan": "N at 1.63, N at 1.74, N at 1.82, N at 1.93 Å", "the_host_cells_atoms_by_number_of_bonds_in_r2scan": {"N": {"2": 2, "3": 58, "4": 4}, "Si": {"4": 46, "5": 2}}, "structure_before_relaxing_made_from_the_r2scan_host": {"lattice_angstrom": [[10.363, -0.041, -0.136], [-0.044, 10.863, -0.003], [-0.137, -0.004, 10.615]], "positions_angstrom": {"N1": [3.04, 2.51, 8.43], "N2": [-0.09, 9.05, 1.24], "N3": [1.96, 9.87, 6.26], "N4": [-0.07, 11.38, 4.75], "N5": [0.28, 3.41, 8.57], "N6": [6.81, 1.57, 6.49], "N7": [0.49, 6.35, 8.91], "N8": [5.92, 7.85, 3.99], "N9": [4.31, 0.57, 6.84], "N10": [3.05, 3.86, 4.14], "N11": [4.93, 1.54, 4.39], "N12": [10.06, 4.34, 0.41], "N13": [9.51, 6.53, 1.94], "N14": [2.11, 1.58, 4.83], "N15": [7.26, 5.48, 0.38], "N16": [8.99, 7.84, 4.51], "N17": [4.69, 0.67, 9.92], "N18": [4.78, 9.0, 10.05], "N19": [0.64, 0.8, 7.42], "N20": [9.69, 5.72, 6.24], "N21": [2.15, 7.24, 5.91], "N22": [6.83, 2.34, 9.8], "N23": [4.6, 6.34, 0.4], "N24": [0.63, 3.12, 2.92], "N25": [9.13, 1.8, 0.97], "N26": [2.05, 4.66, 6.71], "N27": [8.69, 7.51, 9.84], "N28": [7.23, 5.23, 6.66], "N29": [8.1, 3.93, 2.38], "N30": [4.66, 8.51, 6.81], "N31": [4.69, 3.41, 6.43], "N32": [3.4, 6.92, 8.5], "N33": [0.88, 5.75, 4.14], "N34": [4.54, 5.79, 5.53], "N35": [4.69, 3.61, 0.44], "N36": [1.81, 2.39, 0.62], "N37": [10.05, 8.76, 7.19], "N38": [7.55, 8.2, 1.79], "N39": [2.55, 10.18, 0.77], "N40": [6.65, 3.65, 4.76], "N41": [8.69, -0.62, 2.88], "N42": [6.31, 1.79, 1.8], "N43": [3.6, 1.41, 2.37], "N44": [8.1, 1.71, 3.92], "N45": [7.56, 7.81, 6.54], "N46": [8.73, 0.95, 8.56], "N47": [0.87, 8.62, 3.64], "N48": [9.04, 2.95, 6.47], "N49": [3.75, 7.38, 2.89], "N50": [0.96, 0.48, 2.42], "N51": [7.62, 5.99, 4.08], "N52": [3.59, 9.48, 4.52], "N53": [2.67, 10.45, 8.66], "N54": [5.63, 10.14, 2.57], "N55": [8.56, 5.0, 8.76], "N56": [6.17, 7.05, 8.76], "N57": [2.23, 7.42, 0.35], "N58": [7.39, 10.55, 0.2], "N59": [5.56, 5.2, 2.7], "N60": [2.22, 4.71, 9.71], "N61": [8.18, 10.38, 5.86], "N62": [0.71, 9.08, 9.41], "N63": [2.53, 4.99, 1.76], "N64": [6.62, 9.94, 8.14], "Si65": [9.86, 1.98, 7.73], "Si66": [3.51, 10.14, 10.1], "Si67": [7.54, 6.21, 9.46], "Si68": [3.42, 2.16, 3.93], "Si69": [7.61, 0.29, 7.33], "Si70": [-0.07, 7.1, 3.56], "Si71": [3.61, 1.02, 8.36], "Si72": [1.25, 0.56, 5.87], "Si73": [4.93, 6.43, 3.76], "Si74": [6.28, 8.32, 7.52], "Si75": [5.98, 10.22, 9.72], "Si76": [1.0, 5.84, 5.91], "Si77": [5.22, 0.94, 2.8], "Si78": [3.81, 9.92, 6.21], "Si79": [7.52, 7.58, 3.44], "Si80": [2.05, 8.69, 4.9], "Si81": [8.7, 0.21, 4.36], "Si82": [7.75, 2.52, 5.39], "Si83": [1.98, 3.71, 8.28], "Si84": [2.07, 6.41, 9.5], "Si85": [8.74, 4.54, 7.14], "Si86": [10.15, 4.77, 9.37], "Si87": [2.92, 3.82, 0.46], "Si88": [9.01, 7.86, 0.9], "Si89": [2.27, 0.89, 1.43], "Si90": [0.0, 9.91, 2.71], "Si91": [6.99, 4.6, 3.44], "Si92": [5.61, 5.08, 0.93], "Si93": [0.8, 1.6, 3.7], "Si94": [5.21, 1.77, 6.05], "Si95": [1.71, 4.5, 3.22], "Si96": [7.26, 9.9, 1.81], "Si97": [1.07, 9.98, 7.97], "Si98": [3.63, 7.11, 6.8], "Si99": [0.2, 2.86, 1.2], "Si100": [5.88, 4.57, 6.0], "Si101": [3.42, 4.32, 5.73], "Si102": [7.94, 2.22, 2.23], "Si103": [3.22, 6.58, 1.46], "Si104": [8.75, 5.05, 1.27], "Si105": [8.83, 8.81, 6.04], "Si106": [4.71, 7.31, 9.63], "Si107": [1.38, 8.93, 0.37], "Si108": [10.0, 7.84, 8.69], "Si109": [8.15, 6.4, 5.68], "Si110": [8.03, 1.26, 10.16], "Si111": [4.7, 8.87, 3.36], "Se112": [5.66, 2.2, 0.15]}}, "gap_in_hse06_ev": 4.19, "gap_in_r2scan_ev": 3.3, "levels": [{"charges": "+2/+1", "above_valence_edge_in_hse06_ev": 0.63, "below_conduction_edge_in_hse06_ev": 3.55, "above_valence_edge_in_r2scan_ev": 0.03}, {"charges": "+1/0", "above_valence_edge_in_hse06_ev": 0.86, "below_conduction_edge_in_hse06_ev": 3.32, "above_valence_edge_in_r2scan_ev": 0.09}, {"charges": "0/−1", "above_valence_edge_in_hse06_ev": 1.24, "below_conduction_edge_in_hse06_ev": 2.94, "above_valence_edge_in_r2scan_ev": 0.67}], "vertical_levels": [{"from_charge": "+2", "to_charge": "+1", "above_valence_edge_in_hse06_ev": 1.88, "below_conduction_edge_in_hse06_ev": 2.31}, {"from_charge": "+1", "to_charge": "+2", "above_valence_edge_in_hse06_ev": -0.25, "below_conduction_edge_in_hse06_ev": 4.44, "notes_on_hse06": ["Here it lies within the valence band."]}, {"from_charge": "+1", "to_charge": "0", "above_valence_edge_in_hse06_ev": 2.27, "below_conduction_edge_in_hse06_ev": 1.92}, {"from_charge": "0", "to_charge": "−1", "above_valence_edge_in_hse06_ev": 2.95, "below_conduction_edge_in_hse06_ev": 1.23}, {"from_charge": "−1", "to_charge": "0", "above_valence_edge_in_hse06_ev": 0.16, "below_conduction_edge_in_hse06_ev": 4.03}], "states_in_hse06": [{"charge": "+2", "unpaired_electrons": 0, "lowest_of_the_charges_tried_at_fermi_levels": "below 0.63 eV", "formation_energy_in_r2scan_ev": 4.98, "correction_included_in_hse06_ev": 1.13, "bonds_of_the_added_Se": "N at 1.77, N at 1.78, N at 2.05 Å", "new_bonds_between_anions": ["N22–N42 at 1.45 Å"], "other_minima": [{"uncorrected_energy_over_this_in_hse06_ev": 0.99, "unpaired_electrons": 2}], "unpaired_electrons_tried_in_either_method": [0, 2], "starts": {"HSE06": 2, "r²SCAN": 17}, "largest_force_ev_per_angstrom": 0.021, "relaxed_positions_of_atoms_that_moved_over_0.15_angstrom": {"N1": [3.15, 2.51, 8.55], "N9": [4.25, 0.59, 6.69], "N11": [5.0, 1.58, 4.26], "N17": [4.72, 0.62, 9.63], "N22": [6.61, 2.11, 10.94], "N42": [6.56, 1.8, 1.72], "N46": [8.51, 1.14, 8.68], "Si71": [3.55, 0.97, 8.21], "Si77": [5.26, 0.98, 2.66], "Si102": [8.1, 2.27, 2.35], "Si110": [8.06, 1.13, 10.39], "Se112": [5.42, 2.59, -0.75]}}, {"charge": "+1", "unpaired_electrons": 1, "carriers": "on or beside the defect", "lowest_of_the_charges_tried_at_fermi_levels": "above 0.63 eV and below 0.86 eV", "formation_energy_in_r2scan_ev": 5.01, "correction_included_in_hse06_ev": 0.35, "bonds_of_the_added_Se": "N at 1.77, N at 1.79 Å", "new_bonds_between_anions": ["N22–N42 at 1.44 Å"], "atoms_with_most_spin": [{"atom": "Se112", "spin": 0.51}, {"atom": "N22", "spin": 0.17, "from_the_added_atom_angstrom": 1.8, "bonds": "N at 1.44, Se at 1.79, Si at 1.81 Å"}], "other_minima": [{"uncorrected_energy_over_this_in_hse06_ev": 0.37, "unpaired_electrons": 1}], "unpaired_electrons_tried_in_either_method": [1], "starts": {"HSE06": 2, "r²SCAN": 22}, "largest_force_ev_per_angstrom": 0.006, "relaxed_positions_of_atoms_that_moved_over_0.15_angstrom": {"N11": [5.0, 1.59, 4.26], "N17": [4.71, 0.48, 9.6], "N22": [6.62, 2.1, 10.92], "N35": [4.68, 3.77, 0.52], "N42": [6.55, 1.81, 1.7], "N46": [8.5, 1.14, 8.68], "N53": [2.63, 10.38, 8.52], "Si66": [3.51, 10.07, 9.93], "Si77": [5.26, 1.0, 2.64], "Si92": [5.65, 5.21, 1.03], "Si102": [8.1, 2.28, 2.34], "Si110": [8.05, 1.12, 10.38], "Se112": [5.57, 2.93, -0.76]}}, {"charge": "0", "unpaired_electrons": 0, "carriers": "on or beside the defect", "lowest_of_the_charges_tried_at_fermi_levels": "above 0.86 eV and below 1.24 eV", "formation_energy_in_r2scan_ev": 5.11, "bonds_of_the_added_Se": "N at 1.64, N at 1.83, N at 2.26 Å", "other_minima": [{"uncorrected_energy_over_this_in_hse06_ev": 0.8, "unpaired_electrons": 2, "carriers": "some trapped elsewhere in the film"}], "unpaired_electrons_tried_in_either_method": [0, 2], "starts": {"HSE06": 2, "r²SCAN": 30}, "largest_force_ev_per_angstrom": 0.027, "relaxed_positions_of_atoms_that_moved_over_0.15_angstrom": {"N4": [0.08, 11.15, 4.65], "N17": [4.71, 0.59, 9.61], "N22": [6.92, 2.51, 10.29], "N38": [7.55, 8.38, 1.82], "N42": [6.76, 1.2, 2.15], "N44": [8.49, 1.86, 4.06], "N54": [5.44, 10.05, 2.49], "Si96": [7.17, 10.21, 1.87], "Si102": [8.11, 2.16, 2.35], "Se112": [5.55, 2.74, -0.91]}}, {"charge": "−1", "unpaired_electrons": 1, "carriers": "on or beside the defect", "lowest_of_the_charges_tried_at_fermi_levels": "above 1.24 eV", "formation_energy_in_r2scan_ev": 5.78, "correction_included_in_hse06_ev": -0.1, "bonds_of_the_added_Se": "N at 1.76, N at 1.82 Å", "atoms_with_most_spin": [{"atom": "Se112", "spin": 0.52}, {"atom": "N22", "spin": 0.16, "from_the_added_atom_angstrom": 1.8, "bonds": "Se at 1.76, Si at 1.78, Si at 1.79 Å"}], "unpaired_electrons_tried_in_either_method": [1], "starts": {"HSE06": 1, "r²SCAN": 29}, "largest_force_ev_per_angstrom": 0.016, "relaxed_positions_of_atoms_that_moved_over_0.15_angstrom": {"N4": [0.02, 10.48, 4.72], "N6": [6.86, 1.54, 6.34], "N11": [4.75, 1.51, 4.4], "N14": [1.76, 1.62, 4.82], "N17": [4.68, 0.56, 9.68], "N19": [0.51, 0.75, 7.31], "N22": [6.99, 2.49, 10.45], "N24": [0.59, 3.26, 2.82], "N25": [9.22, 1.8, 0.8], "N29": [8.05, 3.91, 2.23], "N38": [7.51, 8.37, 1.8], "N40": [6.8, 3.54, 4.69], "N42": [6.73, 1.3, 2.31], "N44": [9.08, 1.81, 4.3], "N46": [8.59, 1.03, 8.51], "N47": [1.0, 8.46, 3.56], "N48": [9.0, 3.05, 6.65], "N50": [0.82, 0.61, 2.5], "N54": [5.44, 10.09, 2.51], "Si68": [3.2, 2.08, 3.96], "Si72": [1.16, 0.36, 5.77], "Si81": [8.84, 0.13, 4.44], "Si82": [7.97, 2.52, 5.4], "Si88": [8.97, 8.01, 0.96], "Si90": [0.01, 9.95, 2.94], "Si92": [5.64, 5.21, 1.0], "Si93": [0.38, 1.81, 3.72], "Si96": [7.15, 10.23, 1.9], "Si102": [7.7, 2.4, 1.51], "Si110": [8.11, 1.12, 10.14], "Se112": [5.67, 3.07, -0.96]}}]}